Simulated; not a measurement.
{"formula": "Pd4Cu3Ga", "space_group": "I4/mmm", "property": "orbital make-up of the electronic states", "method": {"name": "r²SCAN, with Löwdin's projections of the states", "program": "our DFT code", "known_error": "In our tests on 61 crystals, our DFT code and VASP agreed within 0.05 eV on a centre and 1 point on a share nine times in ten, but another choice of orbitals often changes a share by 10 to 60% of itself, and typically moves a centre by 0.1 eV, or by 0.3 for an early metal's d and 0.7 for a metal's p."}, "notes": ["Our DFT code projects the states on free atoms' orbitals, made orthogonal by Löwdin's method, and our own script averages over energy, so counts and shares are approximate.", "A shell's centre is the mean energy of the middle 80% of its filled states, over all its element's atoms, and its marks are the means around their 10% and 90% points. Its count includes its share of the bonds, so a formally empty shell has one too.", "Energies are from the Fermi level, and states are counted down to −12 eV, or −17 for Ga 4s and Ga 4p. A shell may have gaps between its marks, so its centre is a mean and needn't be a level. Weight in a distant band can pull a mark far out, and the centre too.", "Densities of states are of both spins, and are converged to about 5%, except beside narrow peaks and in dips. Those at the Fermi level are averaged over about 0.1 eV, so beside a steep edge they take in its tail.", "The rest of the states lies in shells that aren't named, such as most elements' outer s, or in no orbital, as between the atoms. Most metals' empty p shells aren't projected on, so their neighbours' counts and shares take in part of that weight."], "structure": {"cell": {"a": 4.244, "c": 11.902}, "sites": [["Pd", "8g", 0, 0.5, 0.1242], ["Cu", "2a", 0, 0, 0], ["Cu", "4e", 0, 0, 0.2481], ["Ga", "2b", 0, 0, 0.5]], "relaxed_in": "r²SCAN", "starting_structure": "a calculated one from the Alexandria database"}, "values": {"filled_shells": {"Pd 4d": {"electrons_per_atom": 9.4, "centre_eV": -3.23, "lower_mark_eV": -5.1, "upper_mark_eV": -1.3}, "Cu 3d": {"electrons_per_atom": 9.8, "centre_eV": -2.35, "lower_mark_eV": -4.2, "upper_mark_eV": -1.2}, "Ga 4s": {"electrons_per_atom": 1.2, "centre_eV": -7.3, "lower_mark_eV": -9.1, "upper_mark_eV": -1.8}, "Ga 4p": {"electrons_per_atom": 2.2, "centre_eV": -4.28, "lower_mark_eV": -6.4, "upper_mark_eV": -1.1}}, "states_at_the_fermi_level_per_eV_per_atom": 0.24, "mean_states_per_eV_per_atom_in_ranges_from_the_fermi_level": {"−1.5 to 0 eV": 0.99, "−0.3 to 0 eV": 0.19, "0 to 0.3 eV": 0.29, "0 to 1.5 eV": 0.31}, "shares_at_the_fermi_level_percent": {"Pd 4d": 33, "Cu 3d": 19, "Ga 4p": 19, "Ga 4s": 2, "the rest": 27}, "states_at_the_fermi_level_per_eV_per_atom_of_its_element": {"Pd 4d": 0.16, "Cu 3d": 0.13, "Ga 4s": 0.043, "Ga 4p": 0.37}}, "ground_state": {"method": "r²SCAN", "program": "our DFT code", "energy_above_hull_meV_per_atom": 0, "magnetic_order": "none"}, "notes_on_the_results": {"notes": ["Within 1.5 eV of the Fermi level the density of states, per eV and atom and averaged over about 0.1 eV, is highest (2.41) at the lower end of that range. Within 1.5 eV of the Fermi level it is lowest (0.16) at −0.40 eV."]}, "run_times": {"this_property": ["Our DFT code, r²SCAN single point with density of states (8 atoms, 9×9×9 k-mesh, 17×17×17 k-mesh for the density of states): 20 s on 16 vCPUs (AMD EPYC)."]}}